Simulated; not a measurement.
{"formula": "SrCaSn2O6", "space_group": "Pmc2_1", "property": "infrared spectrum", "method": {"name": "r²SCAN, from the harmonic vibrations at Γ and the Born charges", "program": "dft", "known_error": "In our tests of r²SCAN on 200 measured infrared and Raman lines of 41 crystals, half of the frequencies were within 1.6% and nine in ten within 7%, soft ones worst, but no intensity was compared with a measurement."}, "notes": ["By symmetry, the optical modes are 13A2, seen in Raman spectra alone; and 16A1 + 12B1 + 16B2, seen in both Raman and infrared spectra.", "Only a few kinds of bond are examined in naming a mode's motion, so it may also stretch others.", "The lines are at their harmonic, transverse frequencies. Stability away from Γ wasn't calculated. Intensities are areas, averaged over directions and for a mole of the formula as it's written. A relative one has the largest as 100, and is null where symmetry forbids the line. Brackets give the direction of the field that is absorbed. Only the main shares of the kinetic energy are given.", "The values leave out spin–orbit coupling.", "The remaining notes are on the crystal's structure and ground state.", "The gap in r²SCAN is typically 20 to 30% too narrow, by our tests."], "caution": "Some of these results are doubtful; see the notes after them.", "values": {"infrared_active_lines": 44, "strongest_line_cm-1": 619, "its_intensity_km_per_mol": 860, "total_intensity_km_per_mol": 7392, "highest_polar_longitudinal_frequency_cm-1": 735, "lines": [{"frequency_cm-1": 104, "symmetry": "A2", "relative_intensity": null, "raman_active": true, "kinetic_energy": "Sn 44%, Sr 26%, O 21%"}, {"frequency_cm-1": 120, "symmetry": "B1 (∥ a)", "relative_intensity": 11, "raman_active": true, "kinetic_energy": "Sn 66%, O 30%"}, {"frequency_cm-1": 123, "symmetry": "A1 (∥ c)", "relative_intensity": 5, "raman_active": true, "kinetic_energy": "Sr 53%, Sn 19%"}, {"frequency_cm-1": 124, "symmetry": "B2 (∥ b)", "relative_intensity": 2, "raman_active": true, "kinetic_energy": "Sr 64%, Sn 21%"}, {"frequency_cm-1": 137, "symmetry": "A1 (∥ c)", "relative_intensity": 0, "raman_active": true, "kinetic_energy": "O 61%, Sr 28%"}, {"frequency_cm-1": 137, "symmetry": "A1 (∥ c)", "relative_intensity": 0, "raman_active": true, "kinetic_energy": "Sr 50%, Ca 28%, Sn 16%"}, {"frequency_cm-1": 143, "symmetry": "A2", "relative_intensity": null, "raman_active": true, "kinetic_energy": "Sr 58%, Sn 30%"}, {"frequency_cm-1": 145, "symmetry": "B2 (∥ b)", "relative_intensity": 0, "raman_active": true, "kinetic_energy": "Sr 61%, Ca 22%"}, {"frequency_cm-1": 149, "symmetry": "B1 (∥ a)", "relative_intensity": 28, "raman_active": true, "kinetic_energy": "Sr 41%, O 25%, Sn 23%"}, {"frequency_cm-1": 155, "symmetry": "A2", "relative_intensity": null, "raman_active": true, "kinetic_energy": "Sn 91%"}, {"frequency_cm-1": 160, "symmetry": "A2", "relative_intensity": null, "raman_active": true, "kinetic_energy": "Ca 71%"}, {"frequency_cm-1": 170, "symmetry": "B1 (∥ a)", "relative_intensity": 0, "raman_active": true, "kinetic_energy": "O 80%"}, {"frequency_cm-1": 174, "symmetry": "B2 (∥ b)", "relative_intensity": 28, "raman_active": true, "kinetic_energy": "O 47%, Ca 44%"}, {"frequency_cm-1": 185, "symmetry": "B2 (∥ b)", "relative_intensity": 1, "raman_active": true, "kinetic_energy": "Ca 37%, Sr 32%, O 26%"}, {"frequency_cm-1": 191, "symmetry": "A1 (∥ c)", "relative_intensity": 26, "raman_active": true, "kinetic_energy": "Ca 49%, O 19%, Sn 18%"}, {"frequency_cm-1": 192, "symmetry": "B1 (∥ a)", "relative_intensity": 18, "raman_active": true, "kinetic_energy": "Ca 48%, O 29%, Sr 17%"}, {"frequency_cm-1": 202, "symmetry": "B2 (∥ b)", "relative_intensity": 1, "raman_active": true, "kinetic_energy": "O 51%, Ca 26%, Sn 15%"}, {"frequency_cm-1": 207, "symmetry": "A1 (∥ c)", "relative_intensity": 1, "raman_active": true, "kinetic_energy": "Sn 57%, O 20%, Ca 19%"}, {"frequency_cm-1": 217, "symmetry": "A2", "relative_intensity": null, "raman_active": true, "kinetic_energy": "O 85%, Sn 15%"}, {"frequency_cm-1": 220, "symmetry": "A1 (∥ c)", "relative_intensity": 1, "raman_active": true, "kinetic_energy": "Ca 30%, O 29%, Sr 21%"}, {"frequency_cm-1": 241, "symmetry": "B2 (∥ b)", "relative_intensity": 47, "raman_active": true, "kinetic_energy": "Sn 51%, O 46%"}, {"frequency_cm-1": 242, "symmetry": "B1 (∥ a)", "relative_intensity": 50, "raman_active": true, "kinetic_energy": "Sn 55%, O 39%"}, {"frequency_cm-1": 255, "symmetry": "A1 (∥ c)", "relative_intensity": 17, "raman_active": true, "kinetic_energy": "O 92%"}, {"frequency_cm-1": 255, "symmetry": "B2 (∥ b)", "relative_intensity": 0, "raman_active": true, "kinetic_energy": "Sn 40%, O 32%, Ca 23%"}, {"frequency_cm-1": 260, "symmetry": "A2", "relative_intensity": null, "raman_active": true, "kinetic_energy": "Sn 80%, O 20%"}, {"frequency_cm-1": 261, "symmetry": "A1 (∥ c)", "relative_intensity": 9, "raman_active": true, "kinetic_energy": "O 96%"}, {"frequency_cm-1": 263, "symmetry": "B1 (∥ a)", "relative_intensity": 0, "raman_active": true, "kinetic_energy": "Sn 63%, O 24%"}, {"frequency_cm-1": 271, "symmetry": "B2 (∥ b)", "relative_intensity": 0, "raman_active": true, "kinetic_energy": "O 46%, Sn 38%"}, {"frequency_cm-1": 285, "symmetry": "A1 (∥ c)", "relative_intensity": 68, "raman_active": true, "kinetic_energy": "O 56%, Sn 26%"}, {"frequency_cm-1": 289, "symmetry": "A2", "relative_intensity": null, "raman_active": true, "kinetic_energy": "O 77%"}, {"frequency_cm-1": 295, "symmetry": "A1 (∥ c)", "relative_intensity": 46, "raman_active": true, "kinetic_energy": "Sn 40%, O 38%, Ca 19%"}, {"frequency_cm-1": 320, "symmetry": "A1 (∥ c)", "relative_intensity": 4, "raman_active": true, "kinetic_energy": "O 90%"}, {"frequency_cm-1": 320, "symmetry": "B1 (∥ a)", "relative_intensity": 17, "raman_active": true, "kinetic_energy": "O 82%"}, {"frequency_cm-1": 333, "symmetry": "B2 (∥ b)", "relative_intensity": 22, "raman_active": true, "kinetic_energy": "O 85%"}, {"frequency_cm-1": 346, "symmetry": "A2", "relative_intensity": null, "raman_active": true, "kinetic_energy": "O 83%"}, {"frequency_cm-1": 355, "symmetry": "B2 (∥ b)", "relative_intensity": 13, "raman_active": true, "kinetic_energy": "O 70%, Sn 25%"}, {"frequency_cm-1": 361, "symmetry": "B1 (∥ a)", "relative_intensity": 69, "raman_active": true, "kinetic_energy": "O 83%"}, {"frequency_cm-1": 364, "symmetry": "B2 (∥ b)", "relative_intensity": 90, "raman_active": true, "kinetic_energy": "O 77%, Sn 20%"}, {"frequency_cm-1": 380, "symmetry": "B2 (∥ b)", "relative_intensity": 1, "raman_active": true, "kinetic_energy": "O 96%"}, {"frequency_cm-1": 400, "symmetry": "A1 (∥ c)", "relative_intensity": 1, "raman_active": true, "kinetic_energy": "O 83%, Sn 15%"}, {"frequency_cm-1": 408, "symmetry": "B2 (∥ b)", "relative_intensity": 0, "raman_active": true, "kinetic_energy": "O 95%"}, {"frequency_cm-1": 421, "symmetry": "A2", "relative_intensity": null, "raman_active": true, "kinetic_energy": "O 99%"}, {"frequency_cm-1": 423, "symmetry": "A1 (∥ c)", "relative_intensity": 0, "raman_active": true, "kinetic_energy": "O 96%"}, {"frequency_cm-1": 455, "symmetry": "B2 (∥ b)", "relative_intensity": 3, "raman_active": true, "kinetic_energy": "O 99%"}, {"frequency_cm-1": 473, "symmetry": "A1 (∥ c)", "relative_intensity": 10, "raman_active": true, "kinetic_energy": "O 83%, Sn 15%"}, {"frequency_cm-1": 489, "symmetry": "A2", "relative_intensity": null, "raman_active": true, "kinetic_energy": "O 100%", "motion": "stretches Sn–O"}, {"frequency_cm-1": 494, "symmetry": "B1 (∥ a)", "relative_intensity": 0, "raman_active": true, "kinetic_energy": "O 100%", "motion": "stretches Sn–O"}, {"frequency_cm-1": 502, "symmetry": "A1 (∥ c)", "relative_intensity": 0, "raman_active": true, "kinetic_energy": "O 100%", "motion": "stretches Sn–O"}, {"frequency_cm-1": 611, "symmetry": "B1 (∥ a)", "relative_intensity": 72, "raman_active": true, "kinetic_energy": "O 96%", "motion": "stretches Sn–O"}, {"frequency_cm-1": 615, "symmetry": "B1 (∥ a)", "relative_intensity": 2, "raman_active": true, "kinetic_energy": "O 95%", "motion": "stretches Sn–O"}, {"frequency_cm-1": 619, "symmetry": "A2", "relative_intensity": null, "raman_active": true, "kinetic_energy": "O 95%", "motion": "stretches Sn–O"}, {"frequency_cm-1": 619, "symmetry": "A1 (∥ c)", "relative_intensity": 100, "raman_active": true, "kinetic_energy": "O 95%", "motion": "stretches Sn–O"}, {"frequency_cm-1": 625, "symmetry": "A2", "relative_intensity": null, "raman_active": true, "kinetic_energy": "O 95%", "motion": "stretches Sn–O"}, {"frequency_cm-1": 635, "symmetry": "B2 (∥ b)", "relative_intensity": 77, "raman_active": true, "kinetic_energy": "O 96%", "motion": "stretches Sn–O"}, {"frequency_cm-1": 700, "symmetry": "B1 (∥ a)", "relative_intensity": 15, "raman_active": true, "kinetic_energy": "O 98%", "motion": "stretches Sn–O"}, {"frequency_cm-1": 718, "symmetry": "B2 (∥ b)", "relative_intensity": 2, "raman_active": true, "kinetic_energy": "O 100%", "motion": "stretches Sn–O"}, {"frequency_cm-1": 739, "symmetry": "A2", "relative_intensity": null, "raman_active": true, "kinetic_energy": "O 100%", "motion": "stretches Sn–O"}]}, "structure": {"cell": {"a": 8.005, "b": 5.616, "c": 5.712}, "sites": [["Sr", "2a", 0, 0.239, 0], ["Ca", "2b", 0.5, 0.2577, 0.0863], ["Sn", "4c", 0.2545, 0.2491, 0.5389], ["O", "2a", 0, 0.324, 0.5545], ["O", "2b", 0.5, 0.1536, 0.5022], ["O", "4c", 0.2125, 0.0443, 0.2457], ["O", "4c", 0.3022, 0.4547, 0.8321]], "relaxed_in": "r²SCAN", "starting_structure": "a calculated one from the Open Quantum Materials Database"}, "ground_state": {"method": "r²SCAN", "program": "dft", "energy_above_hull_meV_per_atom": 11, "magnetic_order": "none"}, "notes_on_the_results": {"notes": ["The second strongest line, at 364 cm⁻¹, is 90% as strong as the strongest, so a small error could make them change places.", "The Born charges, as means over directions and each element's atoms, are 2.46 for Sr, 2.46 for Ca, 4.26 for Sn and −2.24 for O. A line's dipole needn't follow from the mean Born charges, since their principal values run from −3.06 to −1.71 for O."]}, "run_times": {"this_property": ["r²SCAN DFPT Γ-point phonons, permittivity and Born charges with their ground state (20 atoms, 36 k-points, further k-points of its own for the field's response): 33 s on 16 vCPUs (AMD EPYC)."]}}